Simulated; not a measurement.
{"property": "binding of a point defect to a dislocation", "host": "BAs", "host_structure": "zinc-blende", "dislocation": "30° Shockley partial", "burgers_vector": "1/6⟨112⟩, 1.95 Å long", "line": "⟨110⟩", "glide_plane": "{111}", "core": "B core", "form": "glide set, with its core atoms paired along the line", "defect": "In in place of B", "series": ["Substitutes for B, and its vacancy, at the 30° Shockley partial (B core) in BAs, by defect", "In in place of B at the dislocations of BAs, by dislocation"], "definition": "The defect's energy in the perfect crystal less that at its best place found at the core, each over the same cell without it, so that a positive value means attraction. The defect is defined by the atoms added and removed, and may take any shape. The main value has the Fermi level at the middle of each method's own gap, and on each side the charge that HSE06 makes stable there, among those found. The cores' own bands keep their filling.", "cell": "A periodic cell of 576 atoms, 13.5 Å long along the line, has two straight dislocations of opposite sign, joined by a ribbon of intrinsic stacking fault. Each lies 16 Å from the nearest other, and the cell was strained to cancel its mean stress, except along the line. The two cores are chemically unlike, and can carry opposite charges, which shifts each one's electrostatic potential. One dislocation takes the defect.", "method": "Plane-wave PAW DFT in our DFT code, at 0 K, with no vibrations or spin–orbit coupling. Every run has a cutoff of 330 eV (the middle of its fade, and below the program's default for many elements), with our DFT code's larger frozen core for As, and Gaussian smearing of 0.01 eV. r²SCAN relaxed the structures, at its own lattice. The values in HSE06 and a dielectric-dependent r²SCAN hybrid (10.7% exact exchange, which is 1/ε∞ in r²SCAN) are single points on those. Each supercell's energy follows our DFT code's search for lower electronic states, magnetic ones included. The reference is a perfect supercell of 576 atoms with the same length along the line. Forces are under 0.02 eV/Å, at the k-point (¼, ¼, ¼). Charged cells have Kumagai and Oba's correction, with r²SCAN's static permittivity (a mean of 9.4), and the two cells are aligned by the potential at the atoms farthest from the cores. A charge counts only where our own test finds its carriers bound to the defect, and not spread through the cell or along a core. A carrier that only a hybrid's own relaxation would trap is missed.", "search": "At the core the learned potential PET-MAD made 62 relaxations, from unlike sites and from random leaps. At each charge of the main search another learned potential relaxed 42 starts. DFT relaxed 15 structures: the lowest of those and some sites picked for their strain or bonding, and at other charges its own lowest and some with a bond opened. The perfect crystal was searched likewise, with 3 in DFT.", "known_errors": "This kind of calculation missed its small check against measurements. In Si, r²SCAN binds neutral O 44% and neutral B 90% more strongly than measured, and neutral Au 53% more weakly, though measurements average over sites. A weaker check of sites, mostly against images of nitride alloys, passed with 9 of 10: in eight cases in GaN, AlN and diamond (four from one experiment) r²SCAN puts the solute on the observed side of the core, as its size alone would, and in GaN it picks the dislocation that gathers more Al, but not the one that gathers more Mg. Binding energies in other hosts, and the charge levels, are unchecked. In 15 repeats, a cell with 1.8 times the atoms changed r²SCAN's binding by 0.025 eV (3%) on average, and by up to 0.08 eV (20%) for a charged dopant in GaAs. In 5, a longer line changed it by 0.016 eV (1%) on average. In 29 random cases, two searches from different seeds, one twice as wide and neither with exchanges of atoms, gave main values within 0.05 eV in 25. For a vacancy and an interstitial in SiC they differed by 0.6 and 0.7 eV (19 and 66%). In 6 cases the energy at some charge differed by over 0.1 eV, so the other charges and the levels are less sure. On 67 bindings in 14 semiconductors, r²SCAN in VASP differed by 0.024 eV (2%) on average, and at most by 0.18 eV (43%), for Cu in InP. That leaves out five in which VASP ended in another spin state, and those in which it gave no value. In 58 tests of r²SCAN, PBEsol and RPBE on small cells, these settings gave forces within 0.5% of those at 600 eV with the default cores.", "doubts": ["Some of these results are doubtful; see the notes after them."], "charge": {"at_the_core": 0, "in_the_perfect_crystal": 0}, "binding_energy_eV": {"r²SCAN": 1.13, "HSE06": 1.14, "dielectric-dependent r²SCAN hybrid": 1.15}, "agreement": "All find attraction. They span 0.02 eV, or 2% of their mean size.", "by_charge": {"+2": {"r²SCAN at the core": "leaves holes in a band", "r²SCAN in the perfect crystal": "leaves holes in a band"}, "+1": {"r²SCAN at the core": "leaves holes in a band", "r²SCAN in the perfect crystal": "not calculated"}, "0": {"r²SCAN at the core": "4 As at 2.44–2.46 Å, 0.0 μB", "r²SCAN in the perfect crystal": "4 As at 2.41–2.42 Å, 0.0 μB", "binding_eV": {"r²SCAN": 1.13, "HSE06": 1.14}}, "−2": {"r²SCAN at the core": "changes the other dislocation's bonds, probably by passing carriers to it", "r²SCAN in the perfect crystal": "leaves electrons in a band"}}, "charge_levels": {"about": "Transitions between the charges that count, in eV above the perfect crystal's valence edge, so with no shallow, hydrogen-like ones. HSE06 has only the charges that r²SCAN makes stable, or nearly so, in or near its gap, at the core or in the crystal. The core's are given only within the window in which the clean core stays neutral, as judged by the clean array's bands and by opening a bond to trap two carriers.", "r²SCAN": {"crystal's_gap": 1.4, "in_the_perfect_crystal": "none found", "window": [0.11, 0.7], "at_the_core": "none found", "binding_eV_with_the_Fermi_level_at_the_window's_ends": [1.13, 1.13]}, "HSE06": {"crystal's_gap": 1.84, "in_the_perfect_crystal": "none found", "window": [0.12, 1.16], "at_the_core": "none found", "binding_eV_with_the_Fermi_level_at_the_window's_ends": [1.14, 1.14]}}, "by_place": {"about": "r²SCAN's binding at each unlike place that it relaxed, with the charge 0 there and in the perfect crystal.", "columns": ["x from the core's middle (Å)", "y", "the clean site's volume (% over the crystal's)", "nearest atoms", "binding (eV)"], "rows": [[1.5, -2.4, 6.6, "4 As at 2.44–2.46 Å", 1.13], [1.5, -2.5, 5.1, "4 As at 2.44–2.45 Å", 1.01], [-1.4, -2.4, 4.7, "4 As at 2.43–2.46 Å", 0.92], [0.2, 0.4, -8.0, "1 B + 3 As at 2.25–2.47 Å", 0.6], [-8.7, 8.5, 0.0, "4 As at 2.41–2.42 Å", 0.0, "between the dislocations"]]}, "structures_in_r²SCAN": {"about": "Of the main states. Atoms are given in Å from the guest, with z along the line, and at the core y normal to {111}. The crystal's nearest neighbours are 2.07 Å apart. A Löwdin charge depends on its basis, and suits only a comparison of the two places.", "clean_core": {"period_ang": 6.77, "in_6.77_ang_of_line": {"rings_of_3_4_5_or_7_atoms": {"5": 3}, "atoms_without_their_four_usual_neighbours": {"B bonded to 3 As and 1 B": 2}}, "shortest_and_longest_bonds_ang": {"B–As": [2.0, 2.19], "B–B": [1.82, 1.82]}, "least_and_greatest_bond_angle_deg": [87, 130]}, "at_the_core": {"ang_from_the_core's_middle": 2.9, "side": "away from the extra half-plane (stretched)", "clean_site's_Voronoi_volume_percent_over_the_crystal's": 6.6, "clean_site's_neighbours": {"As": 4}, "electron's_potential_energy_at_the_clean_site_over_the_far_atoms'_eV": -0.07, "nearest_atoms": "4 As at 2.44–2.46 Å", "ang_off_its_site": 0.1, "host_atoms_that_moved_over_0.3_bonds": 0, "Lowdin_charge_e": 0.18, "moment_added_to_the_cell_muB": 0.0, "atoms": ["In 0.00 0.00 0.00", "As 0.29 2.37 0.50", "As 1.23 -0.88 -1.93", "As -2.29 -0.78 -0.45", "As 1.26 -0.85 1.93", "B -3.08 -0.01 1.25", "B 1.27 2.80 -1.31", "B 0.15 -0.03 3.44", "B 0.14 -0.05 -3.46", "B -2.00 -2.84 -0.32", "B 1.09 -2.89 1.66", "B 3.14 -0.09 -1.65", "B 1.08 -2.91 -1.81", "As -1.90 -0.68 3.02", "B -1.47 3.02 1.45", "B 3.18 -0.09 1.83", "As 0.38 2.03 -3.09"]}, "in_the_perfect_crystal": {"nearest_atoms": "4 As at 2.41–2.42 Å", "ang_off_its_site": 0.01, "host_atoms_that_moved_over_0.3_bonds": 0, "Lowdin_charge_e": 0.17, "moment_added_to_the_cell_muB": 0.0, "relaxation_volume_from_the_cell's_pressure_ang3": 24.1, "atoms": ["In 0.00 0.00 0.00", "As 1.15 -0.81 1.96", "As 1.15 -0.81 -1.96", "As -2.28 -0.81 0.00", "As 0.01 2.42 0.00", "B 0.02 -0.01 3.46", "B 0.02 -0.01 -3.46", "B -3.01 -0.01 1.73", "B -3.01 -0.01 -1.73", "B -0.99 2.84 1.73", "B -0.99 2.84 -1.73", "B -2.01 -2.84 0.00", "B 2.01 2.84 0.00", "B 1.02 -2.84 1.74", "B 3.02 -0.01 1.74", "B 3.02 -0.01 -1.74", "B 1.02 -2.84 -1.74"]}}, "notes_on_the_results": {"doubts": ["In r²SCAN the clean cell would itself take up charge at that Fermi level, so the neutral line isn't the true reference there."]}, "run_times": ["r²SCAN relaxation of the host alone in the dipole's cell, with a search for lower electronic states, in our DFT code (576 atoms): 33 s on one H100.", "a search of a defect's sites and shapes, with the learned potential PET-MAD, 2 runs (576 atoms): 172 to 213 s each on 16 vCPUs (AMD EPYC, Intel Xeon).", "r²SCAN relaxation of the defect in the dipole's cell, with a search for lower electronic states, in our DFT code, 15 runs (576 atoms): 22 to 47 s each on one H100.", "relaxations with a learned potential, and not DFT, 7 runs (576 atoms): 3 to 8 s each on one shared H100.", "HSE06 single point of the defect in the dipole's cell, with a search for lower electronic states, in our DFT code (576 atoms): 40 s on one H100.", "HSE06 single point of the host alone in the dipole's cell, with a search for lower electronic states, in our DFT code (576 atoms): 39 s on one H100.", "r²SCAN relaxation of carriers that the clean core traps, in the dipole's cell, with a search for lower electronic states, in our DFT code, 2 runs (576 atoms): 32 to 42 s each on one H100.", "dielectric-dependent r²SCAN hybrid single point of the defect in the dipole's cell, with a search for lower electronic states, in our DFT code (576 atoms): 45 s on one H100.", "dielectric-dependent r²SCAN hybrid single point of the host alone in the dipole's cell, with a search for lower electronic states, in our DFT code (576 atoms): 48 s on one H100.", "r²SCAN relaxation of the host alone in the perfect supercell, with a search for lower electronic states, in our DFT code (576 atoms): 20 s on one H100.", "r²SCAN relaxation of the defect in the perfect supercell, with a search for lower electronic states, in our DFT code, 3 runs (576 atoms): 20 to 25 s each on one H100.", "HSE06 single point of the defect in the perfect supercell, with a search for lower electronic states, in our DFT code (576 atoms): 36 s on one H100.", "HSE06 single point of the host alone in the perfect supercell, with a search for lower electronic states, in our DFT code (576 atoms): 38 s on one H100.", "dielectric-dependent r²SCAN hybrid single point of the defect in the perfect supercell, with a search for lower electronic states, in our DFT code (576 atoms): 53 s on one H100.", "dielectric-dependent r²SCAN hybrid single point of the host alone in the perfect supercell, with a search for lower electronic states, in our DFT code (576 atoms): 47 s on one H100."]}